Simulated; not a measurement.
{"formula": "Cu2(OH)3Cl", "space_group": "C2/m", "property": "magnetic ground state among collinear orders", "method": {"name": "r²SCAN+U (U = 3 eV on Cu)", "program": "dft", "known_error": "It can choose the wrong order, or give one to a crystal that really has none, and on three antiferromagnets of divalent Cu in our tests, r²SCAN with a U made the strongest coupling 1.3 to 1.9 times the measured one. Its competing phases and elements may have used any of our builds. Put on one zero, their energies agreed within 0.13 meV per atom in nine of ten, but about one magnetic run in fifty ended in another state."}, "notes": ["The moments are spins alone, and a site's is that within a sphere whose radius is about 0.4 of its atom's shortest bond.", "A label such as Cu1 counts that element's sites, in the structure's order.", "A measured crystal that otherwise matches it is reported with a distortion to a lower symmetry, which the calculated one lacks.", "In our tests on ten oxides and oxychlorides of divalent Cu, the gap in r²SCAN with a U missed measured ones by 0.4 eV on average, and was from 1.0 too narrow to 0.4 too wide."], "caution": "Some of these results are doubtful; see the notes after them.", "values": {"magnetic_order": "ferrimagnetic", "kind_of_order_is_decided_in_this_method": true, "net_moment_μB_per_formula_unit": 0.0, "site_moments_μB": {"Cu1": 0.75, "Cu2": 0.71, "Cu3": -0.73}, "list_of_orders": [{"order": "spins opposed in half of the Cu1–Cu3 pairs at 3.03 Å, half of the Cu1–Cu2 pairs at 3.09 Å and all of the Cu3–Cu3 pairs at 5.01 Å", "energy_meV_per_magnetic_atom": -13.3}, {"order": "the ground state's order (spins opposed in all of the Cu1–Cu3 pairs at 3.03 Å, none of the Cu1–Cu2 pairs at 3.09 Å and none of the Cu3–Cu3 pairs at 5.01 Å)", "energy_meV_per_magnetic_atom": -13.3}, {"order": "spins opposed in none of the Cu1–Cu3 pairs at 3.03 Å, all of the Cu1–Cu2 pairs at 3.09 Å and none of the Cu3–Cu3 pairs at 5.01 Å", "energy_meV_per_magnetic_atom": -12.1}, {"order": "parallel spins", "energy_meV_per_magnetic_atom": 0}]}, "structure": {"cell": {"a": 10.039, "b": 6.828, "c": 6.154, "beta": 116.59}, "sites": [["Cu", "2a", 0, 0, 0], ["Cu", "2c", 0, 0, 0.5], ["Cu", "4e", 0.25, 0.25, 0], ["O", "4i", 0.2187, 0, 0.1467], ["O", "8j", 0.0458, 0.1939, 0.7611], ["H", "4i", 0.264, 0, 0.3243], ["H", "8j", 0.0224, 0.3049, 0.2832], ["Cl", "4i", 0.3101, 0, 0.6956]], "relaxed_in": "r²SCAN+U (U = 3 eV on Cu)", "starting_structure": "a calculated one from the Materials Project"}, "measured": ["The measured magnetic order is antiferromagnetic, at low temperature, for the crystal whose published structure has space group P2_1/c (quoted by Zhao et al., arXiv:1904.03798, 2019).", "A real order can be non-collinear, or repeat over a longer distance than any of the few arrangements that are calculated."], "ground_state": {"method": "r²SCAN+U", "program": "dft", "energy_above_hull_meV_per_atom": 0}, "notes_on_the_results": {"notes": ["By their coarse meshes of k-points, the list's energies can be several meV off.", "Its opposed Cu moments are equal, as in an antiferromagnet, and it counts as ferrimagnetic only because no symmetry relates their sites. Spins are opposed in all of the Cu1–Cu3 pairs at 3.04 Å and in none of the Cu1–Cu2 pairs at 3.08 Å.", "No state is clearly lower than this one, of those found from 15 collinear starts. The list's distances and energies, per Cu, are from rougher runs with fewer k-points, on the structure relaxed from parallel spins. With the two compared states relaxed and with the full k-points, this state lies 14.2 meV per Cu below parallel spins. In rougher runs, whose k-points may differ, another magnetic order lies only 1.8 meV per Cu above the one that is given, and has a gap in r²SCAN+U that is about 0.3 eV wider. The list leaves out further states, from −11.5 up.", "The electrons with a U may settle in several states, and this is the lowest that a search found in this cell."]}}